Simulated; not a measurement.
{"formula": "Na2Pb3ZrS6", "space_group": "C2/m", "property": "relaxed structure and formation energy", "method": {"name": "r²SCAN", "program": "dft", "known_error": "On compounds other than oxides and halides in our tests, it missed measured formation enthalpies by 0.06 eV per atom and volumes by 1.6% on average. Its competing phases and elements may have used any of our builds. Put on one zero, their energies agreed within 0.13 meV per atom in nine of ten, but about one magnetic run in fifty ended in another state."}, "notes": ["A learned potential took the relaxation's first steps, and DFT finished it. No distortion of lower symmetry was looked for, except any that an order of spins or orbitals brings, so the crystal may be unstable against one.", "The values with spin–orbit coupling rest on a further run, with no atom moved. All the others leave it out. In our tests on four compounds of Pb, formation energies lay 0.12 eV per atom below measured enthalpies on average without the coupling, and 0.03 below with it.", "The hull is built from a list of measured and predicted phases of these elements, in the same method. Most of those were relaxed by a learned potential and then loosely by DFT, which in a few left the potential's cell as it was.", "In our tests the cohesive energies of 22 transition metals missed by 0.4 eV per atom on average, and a compound carries its elements' errors in proportion.", "Without spin–orbit coupling, which lowers free atoms of Tl, Pb, Bi and Po, the cohesive energy is too high.", "A label such as Pb1 counts that element's sites, in the structure's order.", "The formation energy is relative to bcc Na, fcc Pb, ω-Zr (lower in r²SCAN than its usual form) and orthorhombic S₈.", "Our list of phases has no other structure of this formula, so none was compared.", "Without spin–orbit coupling, the gap in r²SCAN of a compound of Pb, Bi or Po can be far wider than the real one, as it is in PbTe and Bi₂Te₃.", "With spin–orbit coupling a gap in r²SCAN is usually too narrow, so it needn't be nearer the real one than the gap without."], "values": {"formation_energy_eV_per_atom": -1.163, "energy_above_hull_meV_per_atom": 29, "cohesive_energy_eV_per_atom": 4.0, "band_gap_eV": 1.59, "gap_is_direct": false, "least_direct_gap_eV": 1.74, "density_g_per_cm3": 5.48, "volume_Å3_per_atom": 24.01, "magnetic_order": "none", "formation_energy_with_spin_orbit_eV_per_atom": -1.1, "band_gap_with_spin_orbit_eV": 1.36, "least_direct_gap_with_spin_orbit_eV": 1.53, "dimensions_of_bonding": 3, "is_polar": false, "nearest_neighbours_Å": {"Zr–S": 2.59, "Pb–S": 2.84, "Na–S": 2.87}, "neighbours": {"Na": "6 S (2 at 2.87, 2 at 2.89 and 2 at 2.96 Å) [NaS₆ octahedron, angles 79 to 97°]", "Pb1": "6 S (4 at 2.92 and 2 at 3.09 Å) [PbS₆ octahedron, angles 78 to 102°]", "Pb2": "6 S (2 at 2.84, 2 at 2.91 and 2 at 3.21 Å)", "Zr": "6 S (4 at 2.59 and 2 at 2.65 Å) [ZrS₆ octahedron]", "S1": "1 Zr at 2.65 Å, 3 Pb (2 at 2.84 and 1 at 3.09 Å) and 2 Na at 2.96 Å", "S2": "1 Zr at 2.59 Å, 2 Na at 2.87 and 2.89 Å and 3 Pb (1 at 2.91, 1 at 2.92 and 1 at 3.21 Å)"}, "lowest_mixture_of_other_formulas": [{"formula": "PbS", "space_group": "Fm-3m", "share_of_atoms": 0.5, "formation_energy_eV_per_atom": -0.666, "structure_is_from": "the Materials Project"}, {"formula": "Na2ZrS3", "space_group": "C2/m", "share_of_atoms": 0.5, "formation_energy_eV_per_atom": -1.718, "structure_is_from": "the Materials Project"}], "energy_above_that_mixture_meV_per_atom": 29}, "structure": {"cell": {"a": 7.094, "b": 12.229, "c": 7.023, "beta": 108.93}, "sites": [["Na", "4g", 0, 0.168, 0], ["Pb", "2c", 0, 0, 0.5], ["Pb", "4h", 0, 0.3346, 0.5], ["Zr", "2b", 0, 0.5, 0], ["S", "4i", 0.2768, 0, 0.2388], ["S", "8j", 0.2254, 0.3507, 0.2207]], "relaxed_in": "r²SCAN", "before_relaxation": {"source": "a calculated one from the Alexandria database", "space_group": "C2/m", "cell": {"a": 7.135, "b": 12.314, "c": 7.051, "beta": 109.06}, "sites": [["Na", "4g", 0, 0.1681, 0], ["Pb", "2c", 0, 0, 0.5], ["Pb", "4h", 0, 0.3349, 0.5], ["Zr", "2b", 0, 0.5, 0], ["S", "4i", 0.2768, 0, 0.2376], ["S", "8j", 0.2255, 0.3508, 0.2217]]}}, "notes_on_the_results": {"notes": ["Through its 6 S, Na shares edges with 3 Na, 6 Pb and 3 Zr, and corners with 6 Pb. Through its 6 S, each Pb shares edges with 4 Na, 6 Pb and 2 Zr, and corners with 4 Na and 2 Zr. Through its 6 S, Zr shares edges with 6 Na and 6 Pb, and corners with 6 Pb.", "No moments survive from a start with parallel spins.", "The band gap is indirect, from the zone-boundary point k = (0, 0, 0.5) to the zone-boundary point k = (0, 1, 0.5). The least direct gap lies at the zone-boundary point k = (0, 0, 0.5). Here k is in the reciprocal axes of the conventional cell."]}, "run_times": {"relaxation_and_ground_state": ["The learned potential PET-MAD, first guess at the structure, which DFT may not use (12 atoms): 10 s on 4 vCPUs (AMD EPYC).", "r²SCAN single point, 3 runs (12 atoms): from 7 s (3×3×3 k-mesh) to 18 s (36 k-points, spin-polarised) on 4 vCPUs, summing to 35 s.", "r²SCAN relaxation (12 atoms, 36 k-points, 6 steps): 26 s on 4 vCPUs (Intel Xeon).", "r²SCAN single point with band energies (12 atoms, 36 k-points, bands at 66 k-points): 6 s on 16 vCPUs (Intel Xeon).", "r²SCAN single point with band energies (12 atoms, 36 k-points, bands at 10 k-points): 9 s on 4 vCPUs (Intel Xeon).", "r²SCAN+SOC single point with band energies, 2 runs (12 atoms, 3×3×3 k-mesh): 9 s (bands at 7 k-points) and 12 s (with a search for the band edges over many further k-points) on 16 vCPUs (Intel Xeon).", "Together these used 13 vCPU-minutes."]}}